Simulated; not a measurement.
{"formula": "Cu2MgSn3S8", "space_group": "R-3m", "property": "dielectric response", "method": {"name": "r²SCAN perturbation theory, at 0 K", "program": "dft", "known_error": "In our tests against measurements, in r²SCAN, electronic permittivities over 5, in transition metals' compounds, were typically 16% too high (12 crystals), and static ones under 20 in those compounds were 13% off (10, mostly measured at room temperature)."}, "notes": ["In our tests on crystals that have gaps under 1.5 eV and no Pb or Bi, the electronic permittivity was up to 40% off.", "Our six compounds of Cu had electronic permittivities 15 to 38% too high.", "The indices and the reflectance, at normal incidence, hold well below the gap and above the vibrations, and the polarisability is by Clausius and Mossotti's relation. A single permittivity is a mean over directions, and the single index and the reflectance follow from the mean electronic permittivity. The principal indices are listed lowest first, and the birefringence is their spread.", "Tensors have x along a and y in the plane of a and b, and a Born tensor is that of the atom at its site's listed position, with a row for each direction of the field. An element's sites are numbered in the structure's order.", "The listed frequencies are harmonic, at Γ and transverse, with each degenerate set given once. Stability away from Γ wasn't calculated.", "The values leave out spin–orbit coupling.", "The remaining notes are on the crystal's structure and ground state.", "r²SCAN puts Cu's and Ag's filled d levels too high, so such a compound's gap is typically 0.6 to 1.1 eV too narrow, and can close."], "caution": "Some of these results are doubtful; see the notes after them.", "values": {"static_permittivity": 14.4, "electronic_permittivity": 8.94, "ionic_permittivity": 5.42, "refractive_index": 2.99, "principal_refractive_indices": [2.905, 3.033, 3.033], "birefringence": 0.128, "reflectance_below_the_gap": 0.249, "electronic_polarisability_Å3_per_formula_unit": 49.3, "static_permittivity_tensor": [[15.3, 0, 0], [0, 15.3, 0], [0, 0, 12.6]], "electronic_permittivity_tensor": [[9.2, 0, 0], [0, 9.2, 0], [0, 0, 8.44]], "born_charges_e": [{"site": "Cu", "mean": 0.5, "tensor": [[0.3, 0, 0], [0, 0.3, 0], [0, 0, 0.9]]}, {"site": "Mg", "mean": 2.15, "tensor": [[1.74, 0, 0], [0, 1.74, 0], [0, 0, 2.97]]}, {"site": "Sn", "mean": 3.95, "tensor": [[3.96, 0, 0], [0, 5.06, -0.38], [0, -0.01, 2.83]]}, {"site": "S1", "mean": -2.17, "tensor": [[-2.37, 0, 0], [0, -2.37, 0], [0, 0, -1.77]]}, {"site": "S2", "mean": -1.78, "tensor": [[-1.7, -0.26, 0.19], [-0.26, -2.01, -0.11], [0.07, -0.04, -1.62]]}], "infrared_active_frequencies_cm-1": [59, 72, 96, 126, 168, 200, 227, 242, 268, 286, 298, 306, 345, 364], "permittivity_that_each_adds": [0.45, 0.08, 0.72, 0.01, 0.04, 0.74, 1.75, 0.08, 0.47, 0.79, 0.06, 0.02, 0.22, 0.0], "other_optical_frequencies_cm-1": [63, 68, 113, 203, 203, 215, 241, 257, 271, 293, 314, 357], "highest_polar_longitudinal_frequency_cm-1": 364}, "structure": {"cell": {"a": 7.408, "c": 17.951}, "sites": [["Cu", "6c", 0, 0, 0.388], ["Mg", "3a", 0, 0, 0], ["Sn", "9d", 0.5, 0, 0.5], ["S", "6c", 0, 0, 0.2509], ["S", "18h", 0.1606, 0.8394, 0.0849]], "relaxed_in": "r²SCAN", "starting_structure": "a guess, made by putting other elements into another crystal's structure, and relaxing or resizing it with learned potentials"}, "ground_state": {"method": "r²SCAN", "program": "dft", "energy_above_hull_meV_per_atom": 0, "magnetic_order": "none"}, "notes_on_the_results": {"notes": ["The k-mesh may be coarse for the vibrations. It wasn't refined further, since a small error in their forces would change the static permittivity by under 4%.", "The least direct gap is only 0.80 eV in r²SCAN, whose gaps are usually too narrow, so the electronic permittivity and the figures that grow with it may be too large. In our tests r²SCAN's ε∞ was 7% above measurement in GaAs, but 29% in Cu₂O, whose band edge has d states.", "Of the 5.42 that the ions add to the mean permittivity, 1.75 comes from the vibration at 227 cm⁻¹ (kinetic energy 75% S and 20% Sn), 0.79 from that at 286 cm⁻¹ (48% S, 27% Mg and 25% Sn) and 0.74 from that at 200 cm⁻¹ (33% Cu, 27% S, 25% Sn and 15% Mg). The lowest vibration that adds 0.1 or more is at 59 cm⁻¹ (81% Cu), and adds 0.45. The polar vibrations' mean frequency, weighted by what each adds and taken over inverse squares, is 135 cm⁻¹.", "The lowest optical vibration's kinetic energy is 81% Cu, and the highest one's 81% S and 14% Mg.", "The structure's symmetry forbids piezoelectricity.", "The remaining notes are on the crystal's structure and ground state.", "The crystal's relaxation moved far from the starting structure."]}, "run_times": {"this_property": ["r²SCAN DFPT Γ-point phonons, permittivity and Born charges with their ground state (14 atoms, 108 k-points, 6×6×6 k-mesh for the density and further k-points of its own for the field's response): 1.8 min on 16 vCPUs (Intel Xeon)."]}}